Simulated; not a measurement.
{"formula": "RbCdF3", "space_group": "Pm-3m", "property": "large polarons", "method": {"name": "r²SCAN, by Fröhlich's model and Feynman's solution of it, from the band masses, the Born charges and the vibrations at Γ", "program": "dft", "known_error": "In our tests on six simple semiconductors and halides, the electrons' coupling lay within 20% of the value that follows from measurements in five (listed by Devreese, arXiv:cond-mat/0004497) and was half of it in CuCl (whose measured phonon we took from memory), and holes, edges of d or f bands and compounds of Pb, Bi or Po weren't tested."}, "notes": ["Masses are in electron masses, at the polar phonons' energy from each band edge, and α is the Fröhlich coupling. The model leaves out short-range forces, which can trap a carrier whatever its α.", "The remaining notes are on the crystal's structure and ground state.", "The gap of a halide in r²SCAN is typically 25 to 35% too narrow, by our tests."], "structure": {"cell": {"a": 4.415}, "sites": [["Rb", "1a", 0, 0, 0], ["Cd", "1b", 0.5, 0.5, 0.5], ["F", "3c", 0, 0.5, 0.5]], "relaxed_in": "r²SCAN", "starting_structure": "a calculated one from the Materials Project"}, "values": {"electron_frohlich_coupling": 5.12, "electron_polaron_binding_meV": 168, "electron_polaron_mass_m_e": 1.9, "hole_frohlich_coupling": 9.9, "hole_polaron_binding_meV": null, "hole_polaron_mass_m_e": null, "mean_longitudinal_polar_phonon_meV": 30}, "ground_state": {"method": "r²SCAN", "program": "dft", "energy_above_hull_meV_per_atom": 0, "magnetic_order": "none"}, "notes_on_the_results": {"notes": ["ε∞ is 2.30 and ε₀ is 11.9, and 1/ε∞ − 1/ε₀, as a mean over directions, is 0.350. The longitudinal polar modes that screen most lie between 11 and 59 meV. One mean stands for them only roughly.", "Electrons, at Γ: the conductivity mass is 0.45, and α uses ⟨√m⟩² = 0.45. Summed over the polar modes, α is 5.12, and with a mean phonon of 30 meV the length √(ħ/2mω) is 16.7 Å. The polaron is bound by 168 meV, and its mass is 1.9.", "Holes, at R: the conductivity mass is 1.0, and α uses ⟨√m⟩² = 1.7, over 2 bands. Summed over the polar modes, α is 9.90, and with a mean phonon of 30 meV the length √(ħ/2mω) is 8.7 Å. The polaron is bound by 404 meV, and its mass is 220. With the band's anisotropy, the coupling is taken to add to the polaron's mass as α = 11.41 would in a round band. The bands' mixing, which is left out, would make the polaron heavier. By direction and band, the masses run from about 0.49 to 22 or more, so one mass stands for them only roughly. The polaron's binding and mass count as no value, since so strongly coupled a carrier may well trap itself and hop, which a large polaron's model doesn't describe. At 0.71 Å⁻¹ from this edge the band is still within 0.01 eV of it, where even the heaviest fitted mass would put it 0.09 eV away. So the band is flatter along that way than the model takes it to be, or has another valley there, and these carriers' values are rough."]}, "run_times": {"this_property": ["r²SCAN DFPT Γ-point phonons, permittivity and Born charges with their ground state (5 atoms, 5×5×5 k-mesh, further k-points of its own for the field's response): 22 s on 4 vCPUs (AMD EPYC).", "r²SCAN single point with band energies, 2 runs (5 atoms, 5×5×5 k-mesh, bands at 49 k-points): 6 s each on 4 vCPUs (AMD EPYC).", "Together these used 2.3 vCPU-minutes."]}}